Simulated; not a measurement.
{"formula": "EuCd2P2", "space_group": "P-3m1", "property": "the gap and the moments in HISS, a hybrid with two range separations", "method": {"name": "a middle-range hybrid, starting from the crystal as relaxed in r²SCAN", "program": "our DFT code", "run_in": "HISS", "in_general": "HISS has exact exchange only at middle range (Lucero et al., 2012). Spin–orbit coupling and zero-point motion are left out. Allowing for those, in our tests it usually beat HSE06 in main-group semiconductors above 1.5 eV (tetrahedral ones mostly within 0.3), copper and silver halides, and wide-gap ionic crystals, though there it stays too narrow. Narrower gaps were too wide, and transition-metal oxides' by up to 3 eV. Our DFT code gives the levels and the moments, and our own scripts find the band edges among them.", "caveats": ["With divalent europium a hybrid's gap can depend on the code. In HSE06, on the same structures of 18 such crystals, VASP's gap was 6 to about 75% narrower than that of our DFT code, with a median of 13%. The difference was mostly about 0.2 eV, so it matters most in narrow gaps. Our DFT code is probably nearer to HSE06's own result, since its all-electron and PAW gaps agreed within 3% in three such crystals, though no independent code has confirmed that.", "The authors of HISS fitted its three parameters partly to the band gaps of a small set of solids, and this crystal may have been among them."]}, "notes": ["Our DFT code calculated the crystal as relaxed in r²SCAN, with no atom moved and in its magnetic order, in HISS, which has exact exchange only at middle range, on PBE: at most 36%, where two electrons are 0.8 Å apart, and none where they meet or are far apart."], "values": {"band_gap_by_HISS_in_eV": 1.36, "excess_of_the_least_direct_gap_over_the_band_gap_by_HISS_in_eV": 0.03}, "structure": {"cell": {"a": 4.335, "c": 7.112}, "sites": [["Eu", "1a", 0, 0, 0], ["Cd", "2d", "1/3", "2/3", 0.3618], ["P", "2d", "1/3", "2/3", 0.7532]], "relaxed_in": "r²SCAN", "starting_structure": "a calculated one from the Materials Project"}, "notes_on_the_results": {"notes": ["Band gap (HISS): 1.36 eV, indirect, from Γ to M. Both edges belong to the majority spin. The least direct gap within one spin is 1.39 eV, at Γ. With divalent europium the gap in other hybrids depends on the code: VASP's is usually narrower than our DFT code's.", "Band gap (r²SCAN): none, or under 0.05 eV, as the valence and conduction bands touch or nearly do. The density of states at the Fermi level, averaged over about 0.1 eV, is under 0.02 per eV per atom. It is a half-metal: the minority spin has a gap of 1.41 eV, with the Fermi level 1.26 eV above the gap's lower edge. But r²SCAN puts europium's filled 4f states too high, which often closes a gap, and makes what is said of the two spins unreliable. The electrons here nearly fill whole bands, so the real crystal may well be a semiconductor.", "Moments in HISS: Eu 6.91 (6.83 before) μB, with a net moment of 7.00 μB per formula unit."]}, "run_times": {"this_calculation": ["Our DFT code, HISS single point with band energies, 2 runs (5 atoms, 144 k-points, spin-polarised): 59 s (bands at 3 k-points) and 90 s (bands at 4 k-points) on 16 vCPUs (AMD EPYC)."]}}